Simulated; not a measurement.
{"series": "Hf0.5Zr0.5O2 with 2 X on cation sites and 4 Nb on cation sites, in a cell of 32 formula units, stress-free", "what_changes": "the element X", "about": "These values are gathered from the members' own records, and the series may have further members that aren't given here. A pair of members is compared in the methods that have both. The methods disagree on it if two put it in opposite orders, each by more than any stated margin, and it's otherwise too close to tell if one is within that margin. Signs are counted likewise. A percentage is null where the mean size is within the margin. Agreement between methods doesn't show that they're right.", "quantities": [{"quantity": "the monoclinic (P2₁/c) phase's energy over the polar phase's, in meV per formula unit"}, {"quantity": "the tetragonal (P4₂/nmc) phase's energy over the polar phase's, in meV per formula unit"}, {"quantity": "the polar phase's gap, in eV", "methods_and_checks": ["DFT, from structures that the learned potential PET-MAD proposed. Each semilocal functional has its own relaxations, and any other method is a single point on those of r²SCAN+rVV10. The gap counts a defect's level. The nearest checks against measurements follow. The HSE06 gap, against a film of Hf0.5Zr0.5O2: 6% too high on 1 value (mark 10%). This met our marks."], "agreement": {"margin": 0.03, "all methods": {"on_each_pair's_order": {"agree": 5, "disagree": 0, "too_close_to_tell": 1}}, "r²SCAN against r²SCAN+rVV10": {"on_each_pair's_order": {"agree": 5, "disagree": 0, "too_close_to_tell": 1}, "mean_difference": 0.0375, "mean_absolute_difference_as_percent_of_the_mean_size": 1.1}, "PBEsol against r²SCAN+rVV10": {"on_each_pair's_order": {"agree": 5, "disagree": 0, "too_close_to_tell": 1}, "mean_difference": -0.385, "mean_absolute_difference_as_percent_of_the_mean_size": 11.8}, "LDA against r²SCAN+rVV10": {"on_each_pair's_order": {"agree": 5, "disagree": 0, "too_close_to_tell": 1}, "mean_difference": -0.422, "mean_absolute_difference_as_percent_of_the_mean_size": 12.9}, "HSE06 against r²SCAN+rVV10": {"on_each_pair's_order": {"agree": 5, "disagree": 0, "too_close_to_tell": 1}, "mean_difference": 1.05, "mean_absolute_difference_as_percent_of_the_mean_size": 32.3}}}, {"quantity": "the barrier to uniform reversal by the tetragonal structure, in meV per formula unit"}, {"quantity": "the barrier to uniform reversal across the cation planes, in meV per formula unit"}, {"quantity": "the barrier on the lowest free path found, in meV per formula unit"}, {"quantity": "the polarisation that reverses by the tetragonal structure, in μC/cm²", "methods_and_checks": ["DFT, from structures that the learned potential PET-MAD proposed. Each semilocal functional has its own relaxations, and any other method is a single point on those of r²SCAN+rVV10. The nearest checks against measurements follow, for r²SCAN+rVV10. The polarisation by the tetragonal route, against spontaneous ones inferred from Y-doped HfO2 films: 12% off on 3 values (mark 20%). This met our marks. That polarisation, against √3 times the remanent one of (111) HfO2 films with Ce, Y or Zr: 2.1 times as large on 5 values (mark 20%); the changes are 46% off; 2 of 2 go the right way. This missed our marks. A remanent value counts only the part of a film that is polar and switches."]}, {"quantity": "the polarisation that reverses across the cation planes, in μC/cm²", "methods_and_checks": ["DFT, from structures that the learned potential PET-MAD proposed. Each semilocal functional has its own relaxations, and any other method is a single point on those of r²SCAN+rVV10. The nearest checks against measurements follow, for r²SCAN+rVV10. The polarisation by the tetragonal route, against spontaneous ones inferred from Y-doped HfO2 films: 12% off on 3 values (mark 20%). This met our marks. That polarisation, against √3 times the remanent one of (111) HfO2 films with Ce, Y or Zr: 2.1 times as large on 5 values (mark 20%); the changes are 46% off; 2 of 2 go the right way. This missed our marks. A remanent value counts only the part of a film that is polar and switches."], "agreement": {"margin": 0.3, "all methods": {"on_each_pair's_order": {"agree": 6, "disagree": 0}}, "r²SCAN against r²SCAN+rVV10": {"on_each_pair's_order": {"agree": 6, "disagree": 0}, "mean_difference": 2.3, "mean_absolute_difference_as_percent_of_the_mean_size": 3.4}, "PBEsol against r²SCAN+rVV10": {"on_each_pair's_order": {"agree": 6, "disagree": 0}, "mean_difference": -0.025, "mean_absolute_difference_as_percent_of_the_mean_size": 0.3}, "LDA against r²SCAN+rVV10": {"on_each_pair's_order": {"agree": 6, "disagree": 0}, "mean_difference": -0.775, "mean_absolute_difference_as_percent_of_the_mean_size": 1.1}}}]}